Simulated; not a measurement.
{"defect": "interstitial H", "place": "3.0 Å into the amorphous La₂O₃ from interface 2, amorphous La₂O₃ over amorphous HfO₂", "stack": "amorphous La₂O₃ on amorphous HfO₂", "series": ["interstitial H in a stack of amorphous La₂O₃ on amorphous HfO₂, by its depth at interface 2, amorphous La₂O₃ over amorphous HfO₂"], "model": "The clean cell has 210 atoms and is 11.0 × 11.0 Å in the plane. It repeats 13 Å of amorphous La₂O₃ and 12 Å of amorphous HfO₂, with no vacuum. The periodic stack has 13 Å of amorphous La₂O₃ and 12 Å of amorphous HfO₂, with two abrupt interfaces and no hydrogen. Both glasses were melted and quenched together, with walls to keep their cations from mixing, on the learned potential NEP89, and then annealed on the learned potential PET-MAD, while a restraint kept the layers from polarising along the normal. This one was chosen from 8 that r²SCAN relaxed, by their energies, gaps, built-in fields and odd coordinations. r²SCAN aged it by keeping whichever of 280 local disturbances lowered it, and relaxed its atoms and its period at a fixed area. It is one model of many possible local structures.", "method": "Plane-wave PAW DFT in our DFT code, with waves that fade out about a cutoff of 510 eV and end at 561, the one k-point (¼, ¼, ¼) and 0.01 eV of Gaussian smearing. The meta-GGA r²SCAN and the screened hybrid HSE06 each relaxed all the atoms, at a fixed lattice. The learned potential PET-MAD, which knows no charge, relaxed 101 starts near this site and proposed 31 forms. Rough neutral single points, and then the relaxed states' orbitals, suggested which charges could be stable with the Fermi level between about -0.7 and 5.0 eV on HSE06's scale below. No charge past ±4 was tried, nor past ±2 in a cell that differs from the clean one only by an O atom or an added H. r²SCAN relaxed the likeliest forms, and some that were built by rule, with the charge +2, +1, 0 or −1. In each charge that it held, it also relaxed any new form among the lowest two that another learned potential found from those forms and 32 or more distortions. That search had two rounds, whose starts and forms are counted together, repeats included. The second had more and other distortions, and handed up to twice as many forms to r²SCAN. HSE06 relaxed the lowest of them and further starts, with the charge +2, +1, 0 or −1. Each charge's lowest state was then solved again, in every functional, with a free spin and a search for lower electronic states. A charge counts only if it stays at the defect. Its periodic images are removed by this study's own solution of Komsa and Pasquarello's model, with a Gaussian charge and a fitted dipole between layers of calculated permittivity, lined up at the far atoms. As a check, HSE06 relaxed each state again in a cell of twice the area, without that search. A layer's band edges are calculated apart, in the same functional on a k-mesh, and lined up by the potential at its inner atoms. They are the bulk material's, and lack a thin layer's confinement, though a monolayer's are those of the lone sheet. A crystal's have r²SCAN's shift from spin–orbit coupling, which nothing else has, and a glass's lie in the tails of its bands. No energy has vibrations or temperature.", "known_errors": "Against 10 measured levels of dangling bonds at Si and SiC under SiO₂, HSE06 was 0.58 eV off on average (28% of the gap). That failed our check, as it did no better between like cases than predicting no change. On Si its +1/0 levels were on average 0.31 eV too low (28%), and its 0/−1 levels 0.13 eV too high (12%). On SiC those of a C adatom over a second-layer C, which may not be the measured centre, were 2.01 eV too high (62%). Against 46 measured levels of main-group defects in bulk crystals, placed in the middle of such stacks' channels, HSE06 gave a value for 43, and was 0.13 eV off on average (7% of the gap). That missed our marks, but beat predicting no change between like cases. Against 24 measured levels of transition metals placed likewise, HSE06 was 0.18 eV off on average (13% of the gap). That passed our check. Against 9 measured levels in insulators, which are less surely assigned, HSE06 gave a value for 7, and was 0.54 eV off on average (8% of the insulator's calculated gap), mostly too low. That missed our marks, but beat predicting no change between like cases. Against 36 measured valence offsets at insulators, HSE06 was 0.73 eV off on average (36% of their size), mostly too low. That missed our marks, but beat predicting no change between like cases. HSE06's isotropic hyperfine couplings were a median of 22% from 9 measured ones. That missed our marks, but beat predicting no change between like cases. A 4×4 k-mesh moved r²SCAN's formation energies of seven defects by up to 0.03 eV (about 1%) in a stack on Si that is 12 Å wide, and a Si vacancy's by 0.18 eV (about 5%) in one of 11 Å. The search for forms had one round unless the method says two, and it can miss a lower one, above all in a glass. After one round, a harder search put some charge over 0.1 eV lower in r²SCAN in 18 of 70 random defects, by 0.55 eV on average (19% of those formation energies) and up to 1.3. After two, a third round did so in 8 of 50 others, by 0.47 eV on average (23% of those formation energies) and up to 1.0. A state with fewer than two unpaired electrons had our DFT code's light search for lower electronic states, and its standard one lowered none of 180 such states. In 139 defects, VASP's r²SCAN levels on the same structures differed by 0.02 eV on average (0.8% of the first layer's HSE06 gap).", "notes": ["In HSE06 these atoms have left their sites in the clean stack, by up to 1.9 Å: in charge 0, O70; in charge −1, O66 and O70. The energies and levels of such a charge include that rearrangement.", "In HSE06's charge 0 and −1 the stack has rebonded well beyond the defect, and an atom over 5 Å away has moved by over 1 Å. Its energy and levels include that rearrangement.", "In HSE06's charge 0 the H is no atom or hydride, but still a proton on an anion, and each electron beyond charge +1 lies on the stack's own atoms beside it.", "In HSE06's charge 0 and −1 the atoms that have moved or rebonded reach nearly or right across the cell, so that form may need its own periodic images. ", "A level within about 1 eV of an edge of amorphous La₂O₃ may be that of a carrier which the glass traps by itself, beside the defect.", "In charge +2 it lies 1.1 Å into the amorphous La₂O₃ from interface 2, amorphous La₂O₃ over amorphous HfO₂.", "At a level outside the gap of amorphous La₂O₃, one of the two charges would in time give its carrier to those bands. It stays at the defect here, since this thin cell's gap is wider or its own atoms hold it.", "In the cell of twice the area, the stack rearranged far from the defect in charge +2, so that gives no check."], "conventions": "Edges, levels and orbitals count from each functional's own valence edge of amorphous La₂O₃, where that layer comes nearest to the defect. A formation energy has the Fermi level there, and exchanges atoms with H₂ molecules. Atoms keep their numbers in the clean stack. The near atoms' places count from the defect's centre, with z across the layers. Each is at its periodic image nearest that, so a bond may cross the cell's edge. An IAO charge is an atom's charge in our DFT code's intrinsic atomic orbitals. A distortion includes any shift of whole layers against each other, which so small a cell can exaggerate.", "band_edges_eV": {"HSE06": {"amorphous La₂O₃": {"valence": 0.0, "conduction": 4.72}, "amorphous HfO₂": {"valence": -0.73, "conduction": 4.83}}, "HISS": {"amorphous La₂O₃": {"valence": 0.0, "conduction": 5.35}, "amorphous HfO₂": {"valence": -0.88, "conduction": 5.48}}, "TASK": {"amorphous La₂O₃": {"valence": 0.0, "conduction": 4.85}, "amorphous HfO₂": {"valence": -0.73, "conduction": 4.59}}, "r²SCAN": {"amorphous La₂O₃": {"valence": 0.0, "conduction": 3.73}, "amorphous HfO₂": {"valence": -0.62, "conduction": 3.82}}}, "lowest held charges as the Fermi level rises through the gap of amorphous La₂O₃": {"HSE06": ["+1", "−1"], "HISS": ["+2", "+1", "−1"], "TASK": ["+1", "−1"], "r²SCAN": ["+1", "−1"]}, "charge_transition_levels": [{"charges": "+2/+1", "eV": {"HSE06": -0.16, "HISS": 0.3, "TASK": -0.74, "r²SCAN": -0.67}, "against amorphous La₂O₃": {"under the valence edge": ["HSE06", "TASK", "r²SCAN"], "in the gap": ["HISS"]}, "in_HSE06": {"both_charges_can_be_the_lowest": true, "note": "The two charges differ in their bonds, so the distortion and any relaxation energy include that rebonding, which may have a barrier.", "from the edges of amorphous La₂O₃, eV": {"over_valence": -0.16, "under_conduction": 4.89}, "from the edges of amorphous HfO₂, eV": {"over_valence": 0.56, "under_conduction": 4.99}, "at the fixed atoms of charge +2": {"vertical_level_eV": 1.49, "relaxation_energy_eV": 1.65}}}, {"charges": "+1/0", "eV": {"HSE06": 4.54, "HISS": 5.05, "TASK": 4.48, "r²SCAN": 3.78}, "against amorphous La₂O₃": {"in the gap": ["HSE06", "HISS", "TASK"], "over the conduction edge": ["r²SCAN"]}, "in_HSE06": {"both_charges_can_be_the_lowest": false, "note": "The two charges differ in their bonds, so the distortion and any relaxation energy include that rebonding, which may have a barrier.", "from the edges of amorphous La₂O₃, eV": {"over_valence": 4.54, "under_conduction": 0.19}, "from the edges of amorphous HfO₂, eV": {"over_valence": 5.26, "under_conduction": 0.29}, "at the fixed atoms of charge 0": {"vertical_level_eV": 2.91, "relaxation_energy_eV": 1.63}}}, {"charges": "+1/−1", "eV": {"HSE06": 3.41, "HISS": 3.89, "TASK": 2.77, "r²SCAN": 2.59}, "against amorphous La₂O₃": {"in the gap": ["HSE06", "HISS", "TASK", "r²SCAN"]}, "in_HSE06": {"both_charges_can_be_the_lowest": true, "note": "The two charges differ in their bonds, so the distortion and any relaxation energy include that rebonding, which may have a barrier.", "from the edges of amorphous La₂O₃, eV": {"over_valence": 3.41, "under_conduction": 1.32}, "from the edges of amorphous HfO₂, eV": {"over_valence": 4.13, "under_conduction": 1.42}}}, {"charges": "0/−1", "eV": {"HSE06": 2.28, "HISS": 2.73, "TASK": 1.06, "r²SCAN": 1.41}, "against amorphous La₂O₃": {"in the gap": ["HSE06", "HISS", "TASK", "r²SCAN"]}, "in_HSE06": {"both_charges_can_be_the_lowest": false, "note": "The two charges differ in their bonds, so the distortion and any relaxation energy include that rebonding, which may have a barrier.", "from the edges of amorphous La₂O₃, eV": {"over_valence": 2.28, "under_conduction": 2.45}, "from the edges of amorphous HfO₂, eV": {"over_valence": 3.0, "under_conduction": 2.55}, "at the fixed atoms of charge 0": {"vertical_level_eV": 4.83, "relaxation_energy_eV": 2.55}, "at the fixed atoms of charge −1": {"vertical_level_eV": -0.17, "relaxation_energy_eV": 2.44}}}], "U = E(q+1) + E(q−1) − 2E(q), in eV, by q": {"+1": {"HSE06": 4.7, "HISS": 4.75, "TASK": 5.22, "r²SCAN": 4.45}, "0": {"HSE06": -2.26, "HISS": -2.33, "TASK": -3.42, "r²SCAN": -2.38}}, "charge_states": [{"charge": "+2", "formation_energy_eV": {"HSE06": -3.22, "HISS": -4.26, "r²SCAN": -1.94}, "in_HSE06": {"net_spin_moment_mu_B": 1, "atoms": [{"atom": "H211", "bonds_angstrom": {"O155": 0.979}, "iao_charge": 0.37}, {"atom": "O70", "bonds_angstrom": {"La7": 2.391, "La33": 2.746, "La24": 2.821, "La8": 3.02}, "bond_angles_degrees": [86.1, 86.6, 86.6, 126.7, 128.8, 139.1], "iao_charge": -0.47, "iao_charge_in_the_clean_stack": -0.74}], "new_bonds_angstrom": {"La24–O70": 2.82, "O155–H211": 0.98}, "largest_move_of_a_host_atom_angstrom": {"within 5 Å": 0.59, "beyond": 0.15}, "hirshfeld_spins": {"O70": 0.81}, "hyperfine_couplings_MHz": [{"atom": "O70", "isotope": "O-17", "isotropic": -39.4, "principal_values": [-293.1, 87.1, 87.9]}, {"atom": "La7", "isotope": "La-139", "isotropic": 65.5, "principal_values": [-5.0, -4.4, 205.8]}, {"atom": "O79", "isotope": "O-17", "isotropic": -11.7, "principal_values": [-33.6, -0.8, -0.8]}, {"atom": "O54", "isotope": "O-17", "isotropic": -8.0, "principal_values": [-18.4, -2.8, -2.8]}], "localised_orbitals": [{"eV": 1.21, "spin": "down", "filling": 0.0, "share_on_the_near_atoms": 0.83, "largest_shares": {"O70": 0.75}}], "included_correction_for_periodic_images_eV": 0.15, "near_atoms_angstrom": {"O70": [-0.19, 0.87, 0.06], "H211": [1.05, -0.33, -1.89], "O54": [-0.46, -1.61, -1.52], "O155": [1.85, 0.22, -1.98], "O73": [0.25, -2.29, 1.5], "La8": [0.4, -0.17, 2.83], "La24": [-1.96, 0.36, -2.08], "O138": [2.5, -0.11, 1.45], "La33": [2.44, 1.65, -0.03], "La7": [-2.01, 2.08, 1.05], "La1": [-1.77, -2.5, 0.44], "La25": [2.33, -2.25, 0.43], "O66": [-2.91, -0.84, 1.51], "O68": [-1.05, 1.64, 3.11], "O168": [-3.5, 1.42, -0.68], "O202": [-0.42, 0.5, -3.82], "La19": [0.91, 2.25, -3.31]}}, "higher_forms_without_the_electronic_search": {"r²SCAN": [{"eV_higher": 0.49, "net_spin_moment_mu_B": 1, "new_bonds_angstrom": {"La5–O207": 3.06, "La25–O44": 2.9, "La25–O204": 2.8, "La27–O41": 2.62, "O90–H211": 0.98}, "broken_bonds_angstrom": {"La13–O41": 3.97, "La27–O90": 3.39}}]}}, {"charge": "+1", "formation_energy_eV": {"HSE06": -3.38, "HISS": -3.95, "r²SCAN": -2.61}, "in_HSE06": {"net_spin_moment_mu_B": 0, "atoms": [{"atom": "H211", "bonds_angstrom": {"O70": 0.974, "La24": 2.707}, "bond_angles_degrees": [90.2], "iao_charge": 0.36}], "new_bonds_angstrom": {"La24–H211": 2.71, "O70–H211": 0.97}, "largest_move_of_a_host_atom_angstrom": {"within 5 Å": 0.52, "beyond": 0.09}, "included_correction_for_periodic_images_eV": 0.04, "near_atoms_angstrom": {"H211": [0.04, -0.12, -0.37], "O70": [-0.1, 0.75, 0.04], "O54": [-0.57, -1.6, -1.47], "O73": [0.26, -2.28, 1.49], "La8": [0.42, -0.18, 2.81], "La24": [-1.96, 0.38, -2.12], "La33": [2.44, 1.62, -0.04], "O138": [2.55, -0.13, 1.49], "La7": [-1.96, 2.06, 1.01], "La1": [-1.78, -2.51, 0.45], "O155": [2.26, 0.65, -2.09], "La25": [2.38, -2.25, 0.43], "O66": [-2.91, -0.85, 1.53], "O68": [-1.02, 1.64, 3.09], "O168": [-3.49, 1.42, -0.69], "O202": [-0.42, 0.54, -3.86], "La19": [0.98, 2.22, -3.25]}}, "change of HSE06's formation energy in a cell of twice the area, eV": -0.02, "higher_forms_without_the_electronic_search": {"HSE06": [{"eV_higher": 0.09, "net_spin_moment_mu_B": 0, "new_bonds_angstrom": {"La4–O81": 3.06, "La11–O69": 2.54, "La13–O74": 2.92, "La14–O59": 2.67, "La15–O71": 2.73, "La19–O70": 3.07, "La23–O52": 2.51, "La23–O204": 2.65, "La24–H211": 2.68, "La25–O204": 2.92, "O70–H211": 0.97}, "broken_bonds_angstrom": {"La4–O69": 3.98, "La6–O46": 3.31, "La8–O70": 3.49, "La9–O52": 3.75, "La14–O47": 3.44, "La18–O66": 3.68, "La23–O74": 4.34}}], "r²SCAN": [{"eV_higher": 0.14, "net_spin_moment_mu_B": 0, "new_bonds_angstrom": {"La4–O81": 3.06, "La11–O69": 2.53, "La13–O74": 2.89, "La14–O59": 2.68, "La15–O71": 2.65, "La19–O70": 3.1, "La23–O52": 2.54, "La23–O204": 2.66, "La24–H211": 2.68, "O70–H211": 0.97}, "broken_bonds_angstrom": {"La4–O69": 4.0, "La6–O46": 3.2, "La8–O70": 3.45, "La9–O52": 3.68, "La18–O66": 3.62, "La23–O74": 4.34}}, {"eV_higher": 0.47, "net_spin_moment_mu_B": 0, "new_bonds_angstrom": {"O155–H211": 0.98}}, {"eV_higher": 1.01, "net_spin_moment_mu_B": 0, "new_bonds_angstrom": {"La5–O207": 3.01, "La25–O44": 2.95, "La25–O204": 2.8, "La27–O41": 2.56, "O90–H211": 0.98}, "broken_bonds_angstrom": {"La13–O41": 3.99, "La27–O90": 3.4}}, {"eV_higher": 1.1, "net_spin_moment_mu_B": 0, "new_bonds_angstrom": {"O202–H211": 0.98}}]}}, {"charge": "0", "formation_energy_eV": {"HSE06": 1.16, "HISS": 1.1, "r²SCAN": 1.18}, "in_HSE06": {"net_spin_moment_mu_B": 1, "atoms": [{"atom": "H211", "bonds_angstrom": {"O70": 0.966}, "iao_charge": 0.35}, {"atom": "La33", "bonds_angstrom": {"O155": 2.299, "O138": 2.311, "O159": 2.357, "O52": 2.463, "O78": 2.673}, "iao_charge": 0.87, "iao_charge_in_the_clean_stack": 1.05}, {"atom": "La1", "bonds_angstrom": {"O66": 2.283, "O73": 2.315, "O54": 2.354, "O57": 2.384, "O70": 2.58, "O184": 2.732}, "iao_charge": 1.02, "iao_charge_in_the_clean_stack": 1.05}, {"atom": "O181", "bonds_angstrom": {"La14": 2.276, "La18": 2.401, "La11": 2.463, "La21": 3.048}, "bond_angles_degrees": [87.4, 103.5, 108.7, 110.0, 112.6, 132.8], "iao_charge": -0.73, "iao_charge_in_the_clean_stack": -0.72}, {"atom": "La4", "bonds_angstrom": {"O74": 2.258, "O37": 2.328, "O166": 2.375, "O47": 2.405, "O40": 2.495, "O81": 3.046}, "iao_charge": 1.03, "iao_charge_in_the_clean_stack": 1.1}, {"atom": "O69", "bonds_angstrom": {"La13": 2.391, "La20": 2.437, "La28": 2.476, "La11": 2.571}, "bond_angles_degrees": [97.7, 99.4, 101.8, 105.6, 117.3, 130.8], "iao_charge": -0.72, "iao_charge_in_the_clean_stack": -0.72}, {"atom": "La6", "bonds_angstrom": {"O207": 2.297, "O76": 2.306, "O57": 2.394, "O41": 2.514, "O83": 2.658, "O44": 3.121}, "iao_charge": 1.12, "iao_charge_in_the_clean_stack": 1.12}, {"atom": "O46", "bonds_angstrom": {"La12": 2.194, "La36": 2.334, "La25": 2.545}, "bond_angles_degrees": [104.2, 112.9, 138.0], "iao_charge": -0.69, "iao_charge_in_the_clean_stack": -0.71}], "new_bonds_angstrom": {"La1–O70": 2.58, "La4–O81": 3.05, "La8–O204": 2.86, "La11–O69": 2.57, "La14–O59": 2.88, "La15–O71": 2.94, "La21–O181": 3.05, "La23–O52": 2.45, "La23–O204": 2.87, "La24–O70": 2.83, "La25–O44": 2.75, "La25–O204": 2.82, "La26–O47": 2.84, "La31–O73": 2.77, "O70–H211": 0.97}, "broken_bonds_angstrom": {"La1–O181": 3.87, "La4–O69": 3.81, "La6–O46": 3.36, "La7–O66": 4.12, "La8–O73": 3.43, "La9–O52": 3.74, "La14–O47": 3.85, "La23–O74": 3.65, "La33–O70": 3.99}, "largest_move_of_a_host_atom_angstrom": {"within 5 Å": 1.37, "beyond": 1.11}, "hirshfeld_spins": {"La33": 0.29, "La7": 0.19, "La19": 0.07, "La31": 0.06}, "hyperfine_couplings_MHz": [{"atom": "La33", "isotope": "La-139", "isotropic": 587.1, "principal_values": [571.4, 580.3, 609.5]}, {"atom": "La7", "isotope": "La-139", "isotropic": 265.1, "principal_values": [249.7, 253.2, 292.4]}, {"atom": "La19", "isotope": "La-139", "isotropic": 55.7, "principal_values": [51.2, 51.7, 64.2]}, {"atom": "La24", "isotope": "La-139", "isotropic": 48.4, "principal_values": [44.9, 45.8, 54.6]}], "localised_orbitals": [{"eV": 3.28, "spin": "up", "filling": 1.0, "share_on_the_near_atoms": 0.7, "largest_shares": {"La33": 0.22, "H211": 0.16, "La7": 0.13, "O159": 0.05}}], "included_correction_for_periodic_images_eV": 0.0, "near_atoms_angstrom": {"H211": [0.0, 0.0, 0.0], "O70": [-0.83, -0.04, 0.49], "O54": [-0.56, -1.67, -1.67], "O138": [2.26, -0.13, 1.32], "La24": [-1.92, 0.34, -2.1], "La8": [0.45, -0.18, 2.84], "La1": [-1.57, -2.5, 0.28], "La7": [-1.78, 2.19, 0.99], "O155": [2.28, 0.78, -1.97], "La33": [2.7, 1.77, 0.07], "La25": [2.56, -2.3, 0.5], "O73": [0.37, -3.25, 1.31], "O68": [-1.03, 1.56, 3.09], "O168": [-3.48, 1.42, -0.6], "O202": [-0.37, 0.55, -3.84], "O66": [-3.14, -1.63, 1.69], "La19": [1.01, 2.28, -3.16], "O184": [-3.48, -1.59, -1.44], "O78": [1.98, 3.85, -1.44], "La12": [3.51, -0.89, -2.84], "O46": [4.45, -1.34, -0.91], "O159": [2.71, 3.56, 1.6], "La36": [-4.77, -0.55, 0.37], "O52": [4.84, 1.28, 1.19], "O57": [-2.9, -4.46, 0.03], "La11": [0.36, -3.84, 3.76], "O41": [3.33, -4.43, 0.76], "O44": [4.91, -2.03, 1.9], "La20": [2.04, 3.54, 3.9], "O181": [-2.1, -4.05, 3.79], "La18": [-3.87, -2.43, 3.78], "La14": [-2.52, 5.39, 2.18], "La13": [4.08, -3.91, 3.37], "La6": [-5.29, -4.33, -0.04], "O74": [4.41, 3.42, 3.96], "O83": [-5.02, -4.04, -2.67], "O207": [-5.45, 4.41, -0.41], "O69": [2.42, -5.15, 4.57], "O76": [-4.92, -5.09, 2.11], "O47": [-2.91, 3.8, 5.67], "O37": [-5.2, -4.49, 4.99], "O40": [-5.07, 2.02, 6.64], "La21": [-1.81, -5.28, 6.57], "La4": [-5.26, 4.26, 5.58], "La28": [1.91, -5.24, 6.99], "O166": [4.32, 4.88, 7.38], "O81": [-3.73, 4.96, 8.12]}}, "higher_forms_without_the_electronic_search": {"HSE06": [{"eV_higher": 0.27, "net_spin_moment_mu_B": 1, "new_bonds_angstrom": {"O155–H211": 0.98}}], "r²SCAN": [{"eV_higher": 0.19, "net_spin_moment_mu_B": 1, "new_bonds_angstrom": {"La1–O50": 2.93, "La27–O207": 3.03, "O155–H211": 0.99}}, {"eV_higher": 1.17, "net_spin_moment_mu_B": 1, "new_bonds_angstrom": {"La12–H211": 2.4, "Hf94–H211": 2.41}}]}}, {"charge": "−1", "formation_energy_eV": {"HSE06": 3.44, "HISS": 3.83, "r²SCAN": 2.58}, "in_HSE06": {"net_spin_moment_mu_B": 0, "atoms": [{"atom": "H211", "bonds_angstrom": {"La7": 2.576, "La33": 2.583, "La19": 2.663, "La24": 2.668}, "bond_angles_degrees": [81.8, 85.5, 85.9, 120.7, 141.4, 150.8], "iao_charge": -0.31}, {"atom": "La1", "bonds_angstrom": {"O73": 2.315, "O70": 2.349, "O66": 2.355, "O54": 2.366, "O57": 2.481, "O184": 2.71}, "iao_charge": 1.0, "iao_charge_in_the_clean_stack": 1.05}, {"atom": "O181", "bonds_angstrom": {"La14": 2.329, "La18": 2.373, "La11": 2.475, "La21": 2.835}, "bond_angles_degrees": [90.0, 99.1, 107.5, 112.4, 116.8, 130.7], "iao_charge": -0.73, "iao_charge_in_the_clean_stack": -0.72}, {"atom": "La4", "bonds_angstrom": {"O74": 2.253, "O37": 2.334, "O166": 2.388, "O47": 2.422, "O40": 2.494, "O81": 3.118}, "iao_charge": 1.05, "iao_charge_in_the_clean_stack": 1.1}, {"atom": "O69", "bonds_angstrom": {"La13": 2.386, "La28": 2.443, "La20": 2.476, "La11": 2.549}, "bond_angles_degrees": [96.2, 99.7, 102.9, 106.4, 118.0, 129.4], "iao_charge": -0.72, "iao_charge_in_the_clean_stack": -0.72}, {"atom": "La6", "bonds_angstrom": {"O76": 2.262, "O57": 2.325, "O207": 2.393, "O41": 2.759, "O83": 2.809, "O66": 2.849, "O44": 3.08}, "iao_charge": 1.14, "iao_charge_in_the_clean_stack": 1.12}, {"atom": "O46", "bonds_angstrom": {"La12": 2.2, "La36": 2.301, "La25": 2.584}, "bond_angles_degrees": [103.7, 112.9, 137.8], "iao_charge": -0.69, "iao_charge_in_the_clean_stack": -0.71}, {"atom": "La7", "bonds_angstrom": {"O70": 2.299, "O197": 2.339, "O68": 2.393, "O168": 2.454, "O79": 2.459, "H211": 2.576}, "iao_charge": 1.0, "iao_charge_in_the_clean_stack": 1.03}], "new_bonds_angstrom": {"La1–O70": 2.35, "La4–O81": 3.12, "La6–O66": 2.85, "La7–H211": 2.58, "La11–O69": 2.55, "La14–O59": 2.65, "La15–O71": 2.89, "La18–O76": 3.09, "La19–H211": 2.66, "La21–O181": 2.83, "La23–O52": 2.48, "La23–O204": 2.94, "La24–H211": 2.67, "La25–O44": 2.49, "La26–O47": 2.76, "La31–O73": 2.75, "La33–H211": 2.58}, "broken_bonds_angstrom": {"La1–O181": 4.05, "La4–O69": 3.84, "La6–O46": 3.33, "La7–O66": 4.72, "La8–O73": 3.32, "La9–O52": 3.7, "La14–O47": 3.85, "La18–O44": 3.18, "La23–O74": 3.65, "La33–O70": 4.51}, "largest_move_of_a_host_atom_angstrom": {"within 5 Å": 1.97, "beyond": 1.63}, "localised_orbitals": [{"eV": 0.14, "spin": "both", "filling": 1.0, "share_on_the_near_atoms": 0.76, "largest_shares": {"H211": 0.4, "O70": 0.17, "O66": 0.07}}], "included_correction_for_periodic_images_eV": 0.02, "near_atoms_angstrom": {"O70": [-1.39, -0.22, 0.95], "H211": [0.14, 1.57, -0.68], "O54": [-0.52, -1.66, -1.63], "O138": [2.18, -0.16, 1.34], "La24": [-1.83, 0.35, -2.01], "La8": [0.32, -0.26, 2.79], "La7": [-1.77, 2.05, 0.98], "La1": [-1.59, -2.47, 0.32], "La33": [2.6, 1.7, 0.08], "O155": [2.56, 0.88, -2.04], "La25": [2.57, -2.31, 0.49], "O73": [0.31, -3.26, 1.37], "O68": [-0.85, 1.71, 3.16], "O202": [-0.29, 0.54, -3.8], "O168": [-3.53, 1.43, -0.62], "La19": [1.03, 2.28, -3.08], "O184": [-3.45, -1.58, -1.44], "O197": [-1.12, 4.21, 0.36], "O66": [-3.61, -2.26, 1.52], "La12": [3.59, -0.9, -2.85], "La36": [-4.75, -0.56, 0.38], "O46": [4.52, -1.36, -0.91], "O79": [-3.44, 3.14, 2.42], "O44": [4.63, -2.01, 1.86], "O57": [-2.83, -4.6, 0.05], "La11": [0.29, -3.86, 3.8], "La20": [1.92, 3.46, 3.9], "O41": [3.25, -4.46, 0.94], "La18": [-3.95, -2.65, 3.81], "O181": [-2.16, -4.21, 3.94], "La14": [-2.42, 5.28, 2.19], "La13": [3.94, -3.93, 3.37], "La6": [-5.12, -4.22, 0.12], "O74": [4.32, 3.42, 3.92], "O83": [-4.97, -3.99, -2.68], "O207": [-5.45, 4.46, -0.38], "O69": [2.32, -5.19, 4.58], "O47": [-2.94, 3.74, 5.68], "O76": [-4.9, -5.11, 2.19], "O37": [-5.29, -4.49, 4.99], "O40": [-5.12, 2.0, 6.6], "La21": [-1.85, -5.29, 6.54], "La4": [-5.31, 4.23, 5.52], "La28": [1.87, -5.24, 6.98], "O166": [4.31, 4.85, 7.36], "O81": [-3.74, 4.95, 8.11]}}, "higher_forms_without_the_electronic_search": {"HSE06": [{"eV_higher": 0.14, "net_spin_moment_mu_B": 0, "new_bonds_angstrom": {"La1–O70": 2.39, "La6–O66": 2.81, "La7–O159": 2.51, "La7–H211": 2.5, "La8–O204": 2.86, "La11–O69": 2.46, "La13–O74": 2.87, "La14–O59": 2.48, "La15–O71": 2.69, "La18–O76": 2.89, "La19–H211": 2.54, "La20–O68": 2.78, "La21–O181": 2.78, "La23–O52": 2.56, "La23–O204": 2.91, "La24–H211": 2.53, "La25–O44": 2.46, "La25–O204": 2.85, "La26–O47": 2.66, "La27–O50": 2.81, "La31–O73": 2.78, "La33–H211": 2.67}, "broken_bonds_angstrom": {"La1–O181": 4.11, "La4–O69": 3.85, "La6–O46": 3.29, "La7–O66": 5.02, "La7–O168": 3.24, "La8–O73": 3.42, "La9–O52": 3.78, "La14–O47": 4.02, "La23–O74": 4.24, "La33–O70": 4.33, "La34–O159": 4.36}}], "r²SCAN": [{"eV_higher": 0.16, "net_spin_moment_mu_B": 0, "new_bonds_angstrom": {"La1–O70": 2.41, "La6–O66": 2.79, "La7–O159": 2.52, "La7–H211": 2.51, "La11–O69": 2.46, "La13–O74": 2.87, "La14–O59": 2.49, "La15–O71": 2.65, "La18–O76": 2.93, "La19–H211": 2.56, "La20–O68": 2.75, "La21–O181": 2.72, "La23–O52": 2.56, "La23–O204": 2.88, "La24–H211": 2.52, "La25–O44": 2.49, "La25–O204": 2.84, "La26–O47": 2.65, "La27–O50": 2.84, "La31–O73": 2.7, "La33–H211": 2.66}, "broken_bonds_angstrom": {"La1–O181": 4.15, "La4–O69": 3.84, "La6–O46": 3.2, "La7–O66": 5.03, "La8–O73": 3.49, "La9–O52": 3.75, "La14–O47": 4.02, "La23–O74": 4.21, "La33–O70": 4.38, "La34–O159": 4.37}}, {"eV_higher": 0.21, "net_spin_moment_mu_B": 0, "new_bonds_angstrom": {"La1–H211": 2.39, "La11–H211": 2.48, "La14–H211": 2.46, "La26–O47": 2.62, "La27–O41": 2.64, "La27–O50": 2.85, "La31–H211": 2.42}, "broken_bonds_angstrom": {"La1–O181": 3.22, "La13–O41": 3.82, "La14–O47": 4.1}}, {"eV_higher": 0.54, "net_spin_moment_mu_B": 0, "new_bonds_angstrom": {"La12–H211": 2.32, "La27–O207": 2.95, "Hf94–H211": 2.08, "Hf110–O145": 2.24, "Hf129–H211": 2.09}, "broken_bonds_angstrom": {"O60–Hf94": 2.83}}, {"eV_higher": 0.7, "net_spin_moment_mu_B": 0, "new_bonds_angstrom": {"La1–O50": 2.88, "La12–H211": 2.25, "La24–O70": 2.54, "La25–H211": 2.24, "La33–H211": 2.33}, "broken_bonds_angstrom": {"La8–O70": 3.46}}, {"eV_higher": 0.74, "net_spin_moment_mu_B": 0, "new_bonds_angstrom": {"La1–O50": 2.71, "La4–O81": 3.06, "La8–O66": 3.06, "La11–O69": 2.48, "La12–H211": 2.22, "La13–O74": 2.83, "La14–O59": 2.76, "La15–O71": 2.71, "La19–O70": 2.81, "La21–O181": 2.95, "La23–O52": 2.43, "La23–O204": 2.65, "La24–O70": 2.67, "La25–O204": 2.83, "La26–O47": 2.77, "Hf94–H211": 2.0, "Hf110–O145": 2.8}, "broken_bonds_angstrom": {"La1–O181": 4.11, "La2–O40": 3.28, "La4–O69": 3.97, "La6–O46": 3.22, "La8–O70": 3.74, "La9–O52": 3.89, "La14–O47": 3.85, "La18–O66": 3.93, "La23–O74": 4.37, "O60–Hf94": 3.01}}, {"eV_higher": 0.93, "net_spin_moment_mu_B": 0, "new_bonds_angstrom": {"La12–H211": 2.4, "La24–O70": 2.7, "La25–H211": 2.64, "La26–O47": 2.81, "Hf94–H211": 2.0}, "broken_bonds_angstrom": {"La14–O47": 3.93, "O60–Hf94": 3.0}}, {"eV_higher": 2.07, "net_spin_moment_mu_B": 0, "new_bonds_angstrom": {"La1–O70": 2.52, "La4–O81": 3.08, "La11–O69": 2.56, "La14–O59": 2.84, "La15–O71": 2.83, "La21–O181": 2.75, "La23–O52": 2.38, "La23–O204": 2.94, "La25–O44": 2.74, "La25–O204": 2.83, "La26–O47": 2.68, "La31–O73": 2.72, "O70–H211": 1.01}, "broken_bonds_angstrom": {"La1–O181": 4.12, "La4–O69": 3.81, "La7–O66": 4.3, "La8–O73": 3.46, "La9–O52": 3.78, "La14–O47": 3.94, "La23–O74": 3.46, "La33–O70": 4.11}}, {"eV_higher": 2.47, "net_spin_moment_mu_B": 0, "new_bonds_angstrom": {"La1–O50": 2.87, "La27–O207": 2.66, "O155–H211": 0.99}}]}}], "agreement_of_the_functionals": {"formation_energies_of_one_sign": "4 of 4"}, "run_times": ["r²SCAN relaxation in our DFT code (210 atoms): 86 s on 16 vCPUs (AMD EPYC).", "search of the defect's forms with the learned potential PET-MAD, 2 runs (211 atoms): 187 to 342 s each on 16 vCPUs (Intel Xeon).", "r²SCAN single point with a search for lower states in our DFT code (210 atoms): 409 s on 16 vCPUs (AMD EPYC).", "r²SCAN rough single points on the proposed forms in our DFT code, 8 runs (211 atoms): 241 to 325 s each on 16 vCPUs (AMD EPYC 9755, Intel Xeon 6975P-C).", "r²SCAN relaxation in our DFT code, 38 runs (210 to 211 atoms): 14 to 48 s each on one H100.", "relaxations with a learned potential, and not DFT, 8 runs (211 atoms): 10 to 21 s each on one shared H100.", "r²SCAN single point with a search for lower states in our DFT code, 5 runs (211 atoms): 17 to 18 s each on one H100.", "HSE06 relaxation in our DFT code, 2 runs (210 to 420 atoms): 26 to 34 s each on one H200.", "HSE06 single point with a search for lower states in our DFT code (210 atoms): 53 s on one H200.", "HSE06 relaxation in our DFT code, 11 runs (211 to 421 atoms): 21 to 361 s each on one H100.", "HSE06 single point with a search for lower states in our DFT code, 8 runs (211 atoms): 54 to 222 s each on one H100.", "HISS single point with a search for lower states in our DFT code, 4 runs (211 atoms): 67 to 115 s each on one H100.", "HISS single point with a search for lower states in our DFT code (210 atoms): 81 s on one H200.", "TASK single point with a search for lower states in our DFT code, 4 runs (211 atoms): 17 to 18 s each on one H100.", "TASK single point with a search for lower states in our DFT code (210 atoms): 364 s on 16 vCPUs (AMD EPYC)."]}